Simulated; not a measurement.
{"formula": "Na3Cr3TiO8", "space_group": "R-3m", "property": "effective masses", "method": {"name": "r²SCAN+U without spin–orbit coupling or phonons, as the bare bands' conductivity masses, averaged over each edge's carriers at 300 K", "program": "The DFT code and BoltzTraP2 26.3.1"}, "notes": ["A carrier's mass is the harmonic mean over directions.", "The distance to the next band is the least at one k-point, among the states within 0.1 eV of the edge.", "The masses are averaged over magnetic domains.", "The moments are held in their order, which a real crystal may have lost at 300 K. Another order, even of nearly the same energy, can halve or double a heavy mass.", "These masses can depend strongly on the U, and with the same U two codes differed by a quarter in one of our tests. Real carriers in such a crystal may hop as small polarons, which are left out.", "The remaining notes are on the crystal's structure and ground state.", "In our tests on oxides, the gap in r²SCAN with a U missed measured ones by 0.5 eV on average, and was about as often too wide as too narrow.", "r²SCAN+U can choose the wrong magnetic order, or give one to a crystal that really has none."], "caution": "Some of these results are doubtful; see the notes after them.", "structure": {"cell": {"a": 5.914, "c": 16.247}, "sites": [["Na", "9d", 0.5, 0, 0.5], ["Cr", "9e", 0.5, 0, 0], ["Ti", "3a", 0, 0, 0], ["O", "6c", 0, 0, 0.2682], ["O", "18h", 0.1629, 0.8371, 0.0639]], "relaxed_in": "r²SCAN+U (U = 1 eV on Cr and 1.4 eV on Ti)", "starting_structure": "a calculated one, made by putting other elements into a structure from the Materials Project or the Crystallography Open Database and relaxing it with the learned potential PET-OMat"}, "values": {"electron_mass_mₑ": 5.3, "electron_masses_by_direction_mₑ": {"in the ab plane": 3.9, "along c": 22}, "electron_density_of_states_mass_mₑ": 6.7, "effective_density_of_conduction_states_at_300_K_per_cm3": 4.3e+20, "distance_to_the_next_conduction_band_of_its_spin_eV": 0.0, "hole_mass_mₑ": 4.8, "hole_masses_by_direction_mₑ": {"in the ab plane": 3.9, "along c": 8.4}, "hole_density_of_states_mass_mₑ": 5.9, "effective_density_of_valence_states_at_300_K_per_cm3": 3.6e+20, "distance_to_the_next_valence_band_of_its_spin_eV": 0.11}, "ground_state": {"method": "r²SCAN+U", "program": "dft", "energy_above_hull_meV_per_atom": 12, "magnetic_order": "antiferromagnetic"}, "notes_on_the_results": {"notes": ["The magnetic cell is twice as large as the crystal's primitive cell. That folds the bands, so the next band can be the same one, brought from another wavevector.", "The remaining notes are on the crystal's structure and ground state.", "In its magnetic order, a distortion shifts atoms by up to 0.02 Å, which is averaged out in the structure that is given."], "on_the_method": {"known_error": "We have no test on magnets or on bands as narrow as its electrons' and holes', whose masses depend strongly on the functional and the U, and whose real carriers often hop as small polarons."}}, "run_times": {"this_property": ["r²SCAN+U single point with band energies, 5 runs (30 atoms, 160 k-points, spin-polarised): from 63 s (bands at 53 k-points) to 3.9 min (bands at 320 k-points) on 16 vCPUs (Intel Xeon), summing to 15 min.", "BoltzTraP2, band interpolation and Boltzmann transport (30 atoms, 24 bands, 568 irreducible k-points): 12 s on 4 vCPUs (AMD EPYC).", "Together these used 4.0 vCPU-hours."]}}